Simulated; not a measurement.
{"formula": "SrCa3Hf4O12", "space_group": "Pm", "property": "point defect", "of": {"defect": "interstitial H"}, "method": {"name": "r²SCAN supercell at one k-point, searched from several starting structures in PBEsol, corrected for its size, and set against HSE06's band edges", "program": "VASP 6.6.1, with our DFT code for the band edges and the permittivity, and pydefect 0.10.1 for the correction", "known_error": "Hydrogen's levels were 0.07 eV from measured ones on average in eight semiconductors, though in wide gaps it came out deep where a shallow state is also seen; formation energies were 0.5 eV off for Schottky and Frenkel pairs, nearly all in halides, and a like calculation of neutral oxygen vacancies was 0.8 eV off."}, "notes": ["Charges from +1 to −1 were calculated, in a supercell of 80 atoms whose images lie 11.2 Å apart. There, at one mean-value k-point, away from Γ, VASP relaxed eleven defect structures with PBEsol, and then, with r²SCAN, the best at each charge that the defect held. A relaxation stops, often at its first step in the second functional, once it is predicted to gain under 4 meV more in the first or 8 meV in the second, and that gain is counted. One that runs out of steps may have up to 50 meV left. The size correction (after Kumagai and Oba) uses a static permittivity of 24 to 37 by axis.", "Only its likeliest places were calculated, so a lower one may have been missed. Only the nearest neighbours are listed, so longer bonds may be left out. HSE06 often makes so wide a gap too narrow, by a few tenths of an eV or, in the widest, by over 2 eV, so levels may lie further from one edge or both than is given, and one just inside the true gap may be missed. The edges' error also passes into the formation energies of charged states, and of those with a shallow or localised carrier.", "The remaining notes are on the crystal's structure and ground state.", "The gap in r²SCAN is typically 20 to 30% too narrow, by our tests."], "structure": {"cell": {"a": 5.61, "b": 8.022, "c": 5.752, "beta": 89.91}, "sites": [["Sr", "1a", -0.0015, 0, -0.0039], ["Ca", "1a", 0.4754, 0, 0.5063], ["Ca", "1b", 0.4986, 0.5, 0.415], ["Ca", "1b", 0.9782, 0.5, 0.9064], ["Hf", "2c", 0.4884, 0.2531, 0.9591], ["Hf", "2c", 0.9896, 0.2522, 0.4565], ["O", "1a", 0.5664, 0, 0.9201], ["O", "1a", 0.8894, 0, 0.4405], ["O", "1b", 0.0891, 0.5, 0.4894], ["O", "1b", 0.3858, 0.5, 1.0015], ["O", "2c", 0.1965, 0.2093, 0.7491], ["O", "2c", 0.2914, 0.1982, 0.2582], ["O", "2c", 0.6947, 0.3063, 0.6648], ["O", "2c", 0.7904, 0.3024, 0.1591]], "relaxed_in": "r²SCAN", "starting_structure": "a calculated one from the Materials Project"}, "values": {"host_band_gap_eV": 6.07, "stable_charges": [1, -1], "transition_levels": [{"charges": "+1/-1", "above_valence_band_eV": 4.34, "below_conduction_band_eV": 1.73}], "formation_energy_with_fermi_level_at_valence_band_top_eV": {"+1": -2.06, "-1": 6.63}, "formation_energy_with_fermi_level_in_mid_gap_eV": 0.98, "growth_for_these_energies": {"favours_the_defect": "most", "chemical_potentials_from_elements_at_0_K_eV": {"H": -0.71}, "in_equilibrium_with": ["H₂ gas at 1000 K and 1 bar"]}}, "ground_state": {"method": "r²SCAN", "program": "our DFT code", "energy_above_hull_meV_per_atom": 8, "magnetic_order": "none"}, "notes_on_the_results": {"notes": ["Aligned by the mean electrostatic potential, HSE06's valence-band top lies 0.73 eV below r²SCAN's, and its conduction-band bottom 0.32 eV above r²SCAN's, whose gap is 5.02 eV with the supercell's settings. These values leave out spin–orbit coupling, which narrows the ground state's gap by 0.08 eV. Unless it is said below, a deep level stays put while those edges move, so its depth changes by that edge's shift.", "The level (+1/−1) takes more than one electron at once (negative U), and there the charge 0 lies 1.32 eV higher.", "At a charge of +1, it has 1 O at 1.01 Å. At a charge of −1, it has 2 Hf at 2.08 to 2.16 Å, 4 O at 2.12 to 2.47 Å, 1 Ca at 2.15 Å and 1 Sr at 2.46 Å.", "With the Fermi level at the valence-band top, the formation energy is 3.61 eV at a charge of 0. By these runs that charge is never stable.", "H₂ is taken as no richer than at 1000 K and 1 bar, and all else is at 0 K. Steam and hydrogen's other gaseous compounds are counted only as solids at 0 K, so in a crystal that hydrogen reduces easily the true formation energy is higher. With the Fermi level less than 2.06 eV above the valence-band top its energy is below zero, so it would form until it had pushed the Fermi level back."]}, "run_times": {"this_property": ["Our DFT code, r²SCAN single point (20 atoms, 36 k-points): 23 s on 4 vCPUs (Intel Xeon).", "Our DFT code, HSE06 single point with band energies (20 atoms, 24 k-points, bands at 1 k-point): 90 s on 16 vCPUs (Intel Xeon).", "Our DFT code, r²SCAN single point with band energies (20 atoms, 84 k-points, bands at 4 k-points): 39 s on 4 vCPUs (Intel Xeon).", "Our DFT code, r²SCAN DFPT Γ-point phonons, permittivity and Born charges with their ground state (20 atoms, 36 k-points, further k-points of its own for the field's response): 93 s on 16 vCPUs (AMD EPYC).", "pydefect, finite-size charge corrections, 17 runs: 1 to 3 s each on 4 vCPUs (AMD EPYC), summing to 35 s.", "Its runs, timed or not, include those on the perfect crystal, and any on an element, but not those behind its hull of competing phases."]}}